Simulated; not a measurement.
{"material": "amorphous SiO₂/largely crystalline HfO₂ with an oxide layer of 75% Mg and 25% Li", "family": "dipole layers between amorphous silica and largely crystalline hafnia", "design": {"dopant": "Mg", "codopant": "Li", "share": 25}, "added_cations_1e14_per_cm2": {"Li": 1.81, "Mg": 5.44}, "method": "Learned potentials made this structure. NEP89 quenched the two films, and PET-MAD relaxed them, and then, with every mass set to 25 u, melted the middle of the stack at 5000 K, held it at 3200 K for 4.5 ps, cooled it to 1400 K in 9 ps and then to 100 K, and relaxed it. r²SCAN at 500 eV (PAW, Γ point, dipole correction) then relaxed it for up to 12 steps, towards 0.12 eV/Å. Atoms tagged 0 stayed where the potentials put them, and those tagged 2 moved as one body. The undoped stacks' and crystalline oxides' values were calculated beforehand in the DFT code, with the same PAW files. A threshold shift is the vacuum step of a blank, which is the same stack with a layer of HfO₂, less this stack's.", "check_against_measurements": "This method missed its check: for six elements, differences between mean shifts were 0.32 V off, where 0.25 was allowed and predicting no change gives 0.44. That supports a large change's direction, and not its size. The other quantities are unchecked. No measured shift was compared for Li.", "limits": "There is no silicon channel, gate metal or fixed charge, and the layer was put at the interface by hand. The potentials have no explicit long-range electrostatics. PET-MAD's energies favour large dipoles more than r²SCAN's do, so it probably exaggerates differences between layers. The slab's free faces can set its gap. The melt's height is fixed by an assumed volume for each oxide, which the added thickness mostly repeats.", "note": "This is one small glass. Its step scatters from glass to glass by 0.6 to 1.2 V, depending on the layer, so only the mean of many is a prediction. A state's shares are as the DFT code divides it among the atoms, and another division would give other shares.", "zero_of_the_shifts": "The blank only adds HfO₂ to HfO₂, which should shift nothing, yet its vacuum step lies 0.26 ± 0.05 V from that of the stack with no layer, for an unknown cause. So the zero of these shifts is unsure by about that much, and those from the blank were mostly more negative than the measured ones.", "threshold_shift_of_all_cells_V": {"mean": -0.521, "standard_error": 0.086, "cells": 126, "mean_from_the_stack_with_no_layer": -0.262}, "r2SCAN": {"vacuum_step_hafnia_less_silica_eV": -1.389, "slab_gap_eV": 3.912, "highest_filled_state_shares": {"Si": 0.04, "O": 0.95, "Hf": 0.0, "Li": 0.0, "Mg": 0.01}, "lowest_empty_state_shares": {"Si": 0.0, "O": 0.4, "Hf": 0.6, "Li": 0.0, "Mg": 0.0}, "threshold_shift_V": 0.768, "largest_force_left_eV_per_angstrom": 0.093, "dopants": {"Li": {"effective_coordination_number": 2.93, "oxygen_bond_angstrom": 1.927, "share_of_its_oxygens_on_Si": 0.67, "share_of_its_oxygens_on_Hf": 0.5}, "Mg": {"effective_coordination_number": 4.14, "oxygen_bond_angstrom": 1.995, "share_of_its_oxygens_on_Si": 0.74, "share_of_its_oxygens_on_Hf": 0.42}}, "Si_O_Si_bridges": 38, "oxygens_on_one_Si": 20, "O_O_bonds": 0}, "structure_from_the_learned_potentials": {"cell_angstrom": [10.5, 10.5, 28.0], "elements": "Si O O Si Si O O O O Si O O O Si O Si O Si O O O O Si O Si Si Si Si O O Si O O O Si Si Si Si O O O O Si O O O Si O O O O O O O O Si O O O O O O O O O Si O Si O Si O Si O O O Hf O O Hf O Hf Hf Hf O O Hf Hf O Hf O O O Hf O Hf O O O O O Hf Hf O O Hf O Hf O O O O O O Hf Hf O O Hf O O O O O Hf O Hf O O O Hf O Hf O O O Hf Hf O O Hf O O O O O Li Mg O O Mg Mg O O Mg Li O Mg O Mg", "tags": "011110101110101011011100011100110011010010000101001111111101111000100001212211212121211222211211112122212211112111122122121122222212211212112121111111111111111", "positions_angstrom": [[6.169, 8.598, 8.442], [3.283, 0.249, 11.52], [9.705, 3.095, 9.769], [9.696, 10.202, 10.862], [9.193, 3.166, 14.004], [3.147, 6.063, 6.683], [0.659, 6.117, 11.074], [7.966, 6.501, 5.94], [2.606, 7.76, 11.131], [8.305, 6.202, 12.034], [2.257, 9.791, 15.501], [3.481, 0.656, 8.103], [7.899, 2.208, 14.442], [1.668, 5.991, 7.373], [5.406, 8.178, 9.822], [1.436, 3.488, 6.074], [1.339, 9.44, 12.985], [5.606, 8.968, 14.259], [7.749, 8.847, 8.634], [5.563, 2.51, 15.68], [5.177, 1.149, 10.106], [2.105, 6.255, 18.665], [9.06, 3.06, 6.42], [9.16, 4.525, 7.064], [2.323, 1.757, 8.291], [10.039, 3.662, 11.249], [7.054, 2.043, 15.874], [2.075, 6.412, 10.433], [2.502, 4.258, 5.061], [5.231, 5.897, 5.283], [8.714, 7.781, 9.422], [8.974, 4.86, 11.465], [0.892, 1.212, 8.812], [1.892, 6.64, 8.853], [4.5, 1.431, 11.558], [1.763, 0.27, 12.206], [6.396, 6.218, 6.427], [5.991, 5.819, 14.276], [6.425, 4.864, 7.364], [9.197, 1.808, 7.453], [9.265, 7.211, 12.89], [5.918, 7.503, 7.283], [6.14, 3.351, 6.787], [2.119, 2.193, 6.738], [5.834, 2.175, 7.857], [2.808, 2.914, 9.302], [3.899, 4.96, 5.71], [3.15, 5.17, 10.622], [10.445, 3.09, 5.479], [4.702, 3.563, 6.038], [6.805, 5.359, 15.644], [1.162, 3.543, 11.354], [9.499, 2.669, 12.486], [0.673, 0.333, 11.034], [6.866, 5.906, 12.812], [2.67, 3.634, 10.756], [3.73, 2.854, 11.695], [8.988, 0.613, 9.735], [7.493, 2.953, 5.905], [4.661, 4.975, 14.189], [7.869, 6.973, 10.612], [9.837, 8.657, 10.258], [5.17, 9.813, 15.555], [9.209, 6.753, 8.271], [0.376, 6.528, 6.453], [5.028, 0.92, 8.521], [8.917, 10.22, 12.246], [9.854, 1.72, 8.936], [5.696, 10.062, 8.021], [9.309, 6.097, 6.823], [1.32, 4.409, 7.434], [0.935, 3.622, 16.004], [7.422, 10.039, 21.121], [9.136, 3.241, 19.39], [2.168, 2.304, 22.887], [5.672, 3.675, 21.412], [7.561, 3.092, 17.09], [2.229, 8.74, 19.343], [3.924, 6.258, 22.514], [5.74, 6.208, 18.338], [2.172, 3.674, 21.414], [5.524, 9.903, 17.511], [9.171, 8.925, 21.414], [7.319, 0.623, 16.628], [5.675, 5.113, 22.938], [7.592, 1.97, 18.847], [0.304, 7.178, 18.849], [7.42, 7.513, 20.93], [0.424, 6.26, 22.514], [0.419, 7.512, 20.93], [9.172, 7.555, 22.887], [7.038, 9.502, 13.776], [2.226, 9.685, 17.509], [5.674, 10.363, 22.937], [1.086, 0.838, 15.094], [5.866, 7.402, 14.728], [9.135, 8.657, 19.301], [0.936, 0.783, 17.313], [2.169, 7.553, 22.889], [4.12, 3.849, 17.297], [2.171, 8.924, 21.415], [7.424, 6.26, 22.513], [3.917, 7.512, 20.931], [9.779, 10.412, 15.248], [0.422, 1.011, 22.512], [0.422, 10.038, 21.124], [0.304, 2.173, 18.788], [5.642, 8.658, 19.289], [3.667, 0.582, 17.804], [0.307, 3.556, 17.455], [0.418, 2.262, 20.928], [3.902, 8.424, 17.343], [4.409, 8.809, 13.175], [10.237, 6.382, 14.724], [7.492, 7.404, 18.882], [9.172, 10.363, 22.938], [3.915, 2.262, 20.928], [5.965, 4.481, 17.296], [0.424, 4.789, 21.124], [2.173, 10.362, 22.938], [2.2, 2.895, 19.285], [5.669, 2.305, 22.883], [2.204, 2.66, 15.661], [3.836, 7.195, 18.87], [2.175, 5.112, 22.939], [3.922, 1.011, 22.512], [9.169, 2.305, 22.883], [3.922, 4.788, 21.124], [5.67, 7.554, 22.886], [9.172, 3.676, 21.412], [9.062, 6.248, 18.432], [7.423, 1.011, 22.51], [3.921, 10.038, 21.124], [7.345, 8.671, 17.303], [5.834, 3.486, 19.208], [5.671, 8.926, 21.413], [4.055, 2.343, 18.726], [7.418, 2.264, 20.927], [9.114, 4.745, 14.154], [9.18, 9.693, 17.05], [9.173, 5.113, 22.938], [0.411, 8.568, 17.396], [7.423, 4.79, 21.122], [9.165, 0.758, 18.496], [10.354, 2.704, 15.058], [5.912, 6.562, 10.588], [0.723, 7.731, 12.126], [9.148, 7.845, 15.531], [1.29, 7.137, 13.937], [2.663, 8.479, 14.085], [3.953, 3.425, 15.138], [5.596, 1.26, 12.653], [5.836, 0.968, 18.822], [7.372, 0.739, 12.943], [7.389, 7.294, 15.88], [1.72, 1.435, 13.296], [8.933, 9.051, 13.892], [1.032, 5.146, 15.614], [4.148, 8.865, 11.197]]}, "structure_after_r2SCAN": {"cell_angstrom": [10.5, 10.5, 28.0], "elements": "Si O O Si Si O O O O Si O O O Si O Si O Si O O O O Si O Si Si Si Si O O Si O O O Si Si Si Si O O O O Si O O O Si O O O O O O O O Si O O O O O O O O O Si O Si O Si O Si O O O Hf O O Hf O Hf Hf Hf O O Hf Hf O Hf O O O Hf O Hf O O O O O Hf Hf O O Hf O Hf O O O O O O Hf Hf O O Hf O O O O O Hf O Hf O O O Hf O Hf O O O Hf Hf O O Hf O O O O O Li Mg O O Mg Mg O O Mg Li O Mg O Mg", "tags": "011110101110101011011100011100110011010010000101001111111101111000100001212211212121211222211211112122212211112111122122121122222212211212112121111111111111111", "positions_angstrom": [[6.169, 8.598, 8.442], [3.4, 0.069, 11.562], [9.751, 3.089, 9.775], [9.793, 10.142, 10.878], [9.465, 2.886, 14.046], [3.147, 6.063, 6.683], [0.718, 5.979, 11.03], [7.966, 6.501, 5.94], [2.693, 7.614, 11.179], [8.393, 6.104, 12.057], [2.575, 9.422, 15.522], [3.481, 0.656, 8.103], [8.21, 1.861, 14.482], [1.668, 5.991, 7.373], [5.46, 8.117, 9.825], [1.436, 3.488, 6.074], [1.461, 9.209, 13.014], [5.797, 8.689, 14.34], [7.749, 8.847, 8.634], [5.971, 2.189, 15.806], [5.216, 1.112, 10.107], [2.55, 5.774, 18.696], [9.06, 3.06, 6.42], [9.16, 4.525, 7.064], [2.323, 1.757, 8.291], [10.136, 3.582, 11.274], [7.454, 1.646, 15.954], [2.139, 6.312, 10.411], [2.502, 4.258, 5.061], [5.231, 5.897, 5.283], [8.714, 7.768, 9.427], [9.044, 4.743, 11.533], [0.892, 1.212, 8.812], [1.892, 6.64, 8.853], [4.564, 1.305, 11.579], [1.875, 0.061, 12.249], [6.396, 6.218, 6.427], [6.204, 5.553, 14.374], [6.425, 4.864, 7.364], [9.197, 1.808, 7.453], [9.395, 7.05, 12.931], [5.918, 7.503, 7.283], [6.14, 3.351, 6.787], [2.119, 2.193, 6.738], [5.834, 2.175, 7.857], [2.855, 2.891, 9.292], [3.899, 4.96, 5.71], [3.225, 5.079, 10.596], [10.445, 3.09, 5.479], [4.702, 3.563, 6.038], [7.059, 5.079, 15.722], [1.255, 3.444, 11.386], [9.679, 2.516, 12.483], [0.808, 0.185, 11.059], [7.021, 5.738, 12.896], [2.746, 3.545, 10.773], [3.778, 2.72, 11.705], [9.064, 0.598, 9.796], [7.493, 2.953, 5.905], [4.909, 4.654, 14.3], [7.931, 6.901, 10.643], [9.866, 8.614, 10.232], [5.456, 9.525, 15.672], [9.209, 6.753, 8.271], [0.376, 6.528, 6.453], [5.028, 0.92, 8.521], [9.049, 10.109, 12.285], [9.854, 1.72, 8.936], [5.696, 10.062, 8.021], [9.309, 6.097, 6.823], [1.32, 4.409, 7.434], [1.209, 3.34, 16.07], [7.883, 9.449, 21.207], [9.576, 2.726, 19.48], [2.63, 1.714, 22.972], [6.134, 3.085, 21.497], [8.011, 2.68, 17.149], [2.642, 8.234, 19.397], [4.385, 5.668, 22.6], [6.181, 5.723, 18.447], [2.633, 3.084, 21.499], [5.925, 9.443, 17.612], [9.632, 8.335, 21.5], [7.7, 0.211, 16.671], [6.136, 4.523, 23.023], [8.037, 1.503, 18.904], [0.761, 6.706, 18.891], [7.882, 6.923, 21.015], [0.885, 5.67, 22.6], [0.88, 6.922, 21.015], [9.633, 6.965, 22.973], [7.198, 9.259, 13.796], [2.652, 9.204, 17.528], [6.135, 9.773, 23.022], [1.427, 0.527, 15.213], [6.052, 7.131, 14.838], [9.589, 8.137, 19.398], [1.406, 0.356, 17.4], [2.63, 6.963, 22.975], [4.521, 3.412, 17.431], [2.632, 8.334, 21.501], [7.885, 5.67, 22.599], [4.378, 6.922, 21.016], [10.136, 10.106, 15.348], [0.883, 0.421, 22.597], [0.883, 9.448, 21.209], [0.759, 1.701, 18.853], [6.058, 8.147, 19.388], [4.069, 0.104, 17.934], [0.702, 3.106, 17.549], [0.879, 1.672, 21.013], [4.329, 7.957, 17.406], [4.599, 8.561, 13.244], [10.433, 6.098, 14.773], [7.936, 6.914, 18.958], [9.633, 9.773, 23.023], [4.377, 1.672, 21.014], [6.373, 4.016, 17.356], [0.885, 4.199, 21.21], [2.634, 9.772, 23.024], [2.649, 2.403, 19.385], [6.13, 1.715, 22.968], [2.503, 2.419, 15.693], [4.279, 6.706, 18.929], [2.636, 4.522, 23.024], [4.384, 0.421, 22.598], [9.63, 1.715, 22.969], [4.384, 4.198, 21.209], [6.131, 6.964, 22.971], [9.634, 3.086, 21.497], [9.505, 5.794, 18.441], [7.884, 0.421, 22.596], [4.382, 9.448, 21.21], [7.732, 8.25, 17.431], [6.298, 2.982, 19.279], [6.133, 8.336, 21.498], [4.499, 1.858, 18.817], [7.879, 1.674, 21.012], [9.343, 4.463, 14.234], [9.58, 9.225, 17.08], [9.634, 4.523, 23.023], [0.824, 8.103, 17.421], [7.884, 4.2, 21.207], [9.597, 0.28, 18.538], [10.633, 2.435, 15.107], [6.003, 6.451, 10.456], [0.799, 7.524, 12.16], [9.383, 7.608, 15.566], [1.457, 6.802, 13.897], [2.818, 8.159, 14.028], [4.306, 3.077, 15.26], [5.665, 1.112, 12.676], [6.278, 0.484, 18.906], [7.433, 0.521, 12.958], [7.623, 6.999, 15.946], [1.892, 1.182, 13.382], [9.124, 8.888, 13.92], [1.165, 4.901, 15.79], [4.254, 8.705, 11.268]]}, "run_times": ["melt and quench of 2 cells with the learned potential PET-MAD, 64 runs (159 atoms): 2,486 to 4,878 s each on 4 vCPUs (AMD EPYC, Intel Xeon).", "r²SCAN relaxation, 127 runs (159 atoms): 87 to 1,360 s each on 16 vCPUs (AMD EPYC, Intel Xeon).", "HSE06 single point, 4 runs (159 atoms): 569 to 758 s each on 16 vCPUs (Intel Xeon)."]}